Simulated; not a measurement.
{"formula": "LuN", "space_group": "Fm-3m", "property": "relaxed structure and ground state", "method": {"name": "rev-vdW-DF2", "program": "VASP 6.6.1", "in_general": "The crystal is relaxed with density functional theory in VASP, a plane-wave PAW code, using rev-vdW-DF2, a nonlocal van der Waals functional, with spin. DFT starts from a learned potential's guess (PET-MAD or PET-OMat) where that lies near the starting structure, and from the starting structure too where the guess goes far. A few collinear magnetic orders are tried wherever a moment survives, and the relaxation keeps the starting symmetry unless such an order lowers it. All this is at 0 K, for perfectly ordered crystals, without zero-point energy, spin–orbit coupling or a Hubbard U. VASP gives the energies, forces and stresses, and our own optimiser moves the atoms and the cell, with the stress corrected for the finite cutoff."}, "values": {"volume_Å3_per_atom": 13.28, "density_g_per_cm3": 11.81, "formation_energy_eV_per_atom": -1.966, "band_gap_eV": 0.0, "magnetic_order": "none"}, "structure": {"cell": {"a": 4.737}, "sites": [["Lu", "4a", 0, 0, 0], ["N", "4b", 0.5, 0.5, 0.5]], "relaxed_in": "rev-vdW-DF2", "starting_structure": "a measured one from the Crystallography Open Database", "before_relaxation": {"space_group": "Fm-3m", "cell": {"a": 4.766}, "sites": [["Lu", "4a", 0, 0, 0], ["N", "4b", 0.5, 0.5, 0.5]]}}, "measured": ["Measured at an unlisted temperature: a = 4.766 Å (Wyckoff, Crystal Structures, volume 1, 1963; COD 9008670). The relaxed volume is 1.8% smaller."], "notes_on_the_results": {"notes": ["Relaxed LuN: space group Fm-3m, 2 atoms in the primitive cell, 13.28 Å³ per atom, 11.81 g/cm³", "Neighbours: Lu has 6 N at 2.37 Å and 12 Lu at 3.35 Å [LuN₆ octahedron]. N has 6 Lu at 2.37 Å.", "Formation energy: −1.966 eV per atom, from hcp Lu (space group P6_3/mmc) and N₂ molecules.", "Magnetism: no moments. No lower state came from starting with parallel spins.", "Band gap (rev-vdW-DF2): none, as the valence and conduction bands overlap, by at least 0.17 eV. The density of states at the Fermi level, averaged over about 0.1 eV, is 0.03 per eV per atom."]}, "run_times": {"this_calculation": ["VASP, rev-vdW-DF2 single point, 3 runs (2 atoms, light settings): from 12 s (11×11×11 k-mesh) to 19 s (11×11×11 k-mesh, spin-polarised) on 16 vCPUs (AMD EPYC), summing to 47 s.", "The learned potential PET-OMat, finite-difference Hessian to precondition DFT's relaxation, 2 runs (2 atoms): 8 to 10 s each on 4 vCPUs (Intel Xeon).", "VASP, rev-vdW-DF2 relaxation, 2 runs (2 atoms, 3 steps): 38 s (12×12×12 k-mesh) and 53 s (16×16×16 k-mesh) on 16 vCPUs.", "VASP, rev-vdW-DF2 single point with band energies (2 atoms, 12×12×12 k-mesh, bands at 534 k-points): 42 s on 16 vCPUs (AMD EPYC).", "Together these used 49 vCPU-minutes."]}}